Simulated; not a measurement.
{"formula": "NaVO3", "space_group": "C2/c", "property": "relaxed structure and formation energy", "method": {"name": "r²SCAN", "program": "dft", "known_error": "On oxides and halides in our tests, it missed measured formation enthalpies by 0.07 eV per atom and volumes by 1% on average. Its competing phases and elements may have used one too. Put on one zero, their energies agreed within 0.13 meV per atom in nine of ten, but about one magnetic run in fifty ended in another state."}, "notes": ["The hull is built from a list of measured and predicted phases of these elements, in the same method. Most of those were relaxed by a learned potential and then loosely by DFT, which in a few left the potential's cell as it was.", "In our tests the cohesive energies of 22 transition metals missed by 0.4 eV per atom on average, and a compound carries its elements' errors in proportion.", "A label such as Na1 counts that element's sites, in the structure's order.", "The formation energy is relative to bcc Na, bcc V and O₂ molecules.", "In a chromate or an alkali metal's vanadate, the gap in r²SCAN can be too wide, as four were by 15 to 23% in our tests."], "structure": {"cell": {"a": 10.615, "b": 9.424, "c": 5.877, "beta": 109.62}, "sites": [["Na", "4e", 0, 0.088, 0.25], ["Na", "4e", 0, 0.7159, 0.25], ["V", "8f", 0.2078, 0.4102, 0.2327], ["O", "8f", 0.1276, 0.1001, 0.6662], ["O", "8f", 0.1434, 0.2513, 0.1738], ["O", "8f", 0.1476, 0.4967, 0.4498]], "relaxed_in": "r²SCAN", "before_relaxation": {"source": "a measured one from the Crystallography Open Database", "space_group": "Cc", "cell": {"a": 10.494, "b": 9.434, "c": 5.863, "beta": 108.8}, "sites": [["Na", "4a", 0, 0.088, 0], ["Na", "4a", 0, 0.295, 0.5], ["V", "4a", 0.2076, 0.4102, 0.9887], ["V", "4a", 0.2925, 0.0897, 0.5109], ["O", "4a", 0.127, 0.099, 0.414], ["O", "4a", 0.143, 0.252, 0.933], ["O", "4a", 0.147, 0.494, 0.213], ["O", "4a", 0.352, 0.008, 0.292], ["O", "4a", 0.356, 0.247, 0.574], ["O", "4a", 0.373, 0.399, 0.085]]}}, "values": {"formation_energy_eV_per_atom": -2.502, "energy_above_hull_meV_per_atom": 0, "cohesive_energy_eV_per_atom": 5.36, "band_gap_eV": 3.62, "gap_is_direct": false, "least_direct_gap_eV": 3.64, "density_g_per_cm3": 2.92, "volume_Å3_per_atom": 13.84, "magnetic_order": "none", "dimensions_of_bonding": 3, "is_polar": false, "nearest_neighbours_Å": {"V–O": 1.63, "Na–O": 2.31}, "neighbours": {"Na1": "6 O (2 at 2.31, 2 at 2.37 and 2 at 2.38 Å) [NaO₆ octahedron, angles 84 to 97°]", "Na2": "6 O (2 at 2.35, 2 at 2.46 and 2 at 2.62 Å)", "V": "4 O (1 at 1.63, 1 at 1.65 and 2 at 1.80 Å) [VO₄ tetrahedron, uneven bonds, angles 105 to 112°]", "O1": "1 V at 1.65 Å and 3 Na (1 at 2.35, 1 at 2.37 and 1 at 2.38 Å)", "O2": "1 V at 1.63 Å and 2 Na at 2.31 and 2.46 Å", "O3": "2 V at 1.80 Å (141° apart) and 1 Na at 2.62 Å"}, "shortest_distances_of_other_pairs_Å": {"Na–V": 3.18, "Na–Na": 3.37, "V–V": 3.39}, "lowest_mixture_of_other_formulas": [{"formula": "Na4V2O7", "space_group": "C2/c", "share_of_atoms": 0.52, "formation_energy_eV_per_atom": -2.414, "structure_is_from": "the Materials Project"}, {"formula": "NaV3O8", "space_group": "P2_1/m", "share_of_atoms": 0.48, "formation_energy_eV_per_atom": -2.503, "structure_is_from": "the Materials Project"}], "energy_above_that_mixture_meV_per_atom": -45}, "measured": ["Measured at an unlisted temperature, in space group Cc: a = 10.494 Å, b = 9.434 Å, c = 5.863 Å and β = 108.80° (Ferroelectrics 9, 49, 1975; COD 1536810). The relaxed volume is 0.8% larger. The relaxed crystal is more symmetric than the measured one: its cell's shape differs by strains of up to 1.1%, and its atoms are displaced by up to 0.10 Å.", "The measured enthalpy of formation is −2.379 eV per atom, at room temperature, taken here to be of the form with space group C2/c (quoted by Friedrich et al., arXiv:1811.08952, 2018).", "A measured enthalpy of formation is usually for about 298 K, and from the elements in their standard states. It includes zero-point motion and the heat that the compound and its elements take up from 0 K, which a calculated formation energy leaves out.", "Measured: band gap 3.1 eV (powder, 295 K, diffuse reflectance).", "Measured: density 2.91 g/cm³ (α, monoclinic, single crystal, calculated from measured cell, X-ray density).", "Measured: density 2.91 g/cm³ (α, monoclinic, single crystal, directly measured).", "Measured: formation enthalpy -1147 kJ/mol (monoclinic, 298 K).", "Measured: formation enthalpy -2.379 eV/atom (298 K).", "Measured: formation enthalpy -2.379 eV/atom (298 K, Barin's thermochemical tables).", "Measured on NaVO3 (Cc): volume 13.74 Å³/atom (diffraction)."], "notes_on_the_results": {"notes": ["DFT reaches this structure both by itself and after a learned potential has taken the relaxation's first steps. No distortion of lower symmetry was looked for, except any that an order of spins or orbitals brings, so the crystal may be unstable against one.", "The crystal's relaxation began in space group Cc with 20 atoms in the primitive cell, and ended within 0.03 Å of the higher symmetry of space group C2/c.", "Through its 6 O, Na1 shares edges with 5 Na, and corners with 6 V. Through its 6 O, Na2 shares edges with 3 Na and 2 V, and corners with 4 V. Through its 4 O, V shares an edge with 1 Na, and corners with 5 Na and 2 V (V–O–V 141°).", "Another structure of this formula, a measured one (COD 9011241) in space group Pnma, lies 10 meV per atom above the crystal.", "The relaxed crystal is itself among the listed phases, one from the Materials Project, and the Materials Project or the COD lists a sample in its space group.", "No moments survive from a start with parallel spins.", "The band gap is indirect, from Γ to a point near k = (0.64, 0.03, −0.19). The least direct gap lies at a point near k = (0.17, 0, −0.22). Here k is in the reciprocal axes of the conventional cell."]}, "run_times": {"relaxation_and_ground_state": ["r²SCAN single point, 2 runs (20 atoms, 36 k-points, spin-polarised): 20 to 23 s each on 4 vCPUs (Intel Xeon 6975P-C).", "r²SCAN relaxation (20 atoms, 36 k-points, 9 steps): 34 s on 4 vCPUs (Intel Xeon 6975P-C).", "r²SCAN relaxation, 2 runs (20 atoms): 5 s (30 k-points, 5 steps) and 6 s (144 k-points, 2 steps) on 16 vCPUs (AMD EPYC).", "r²SCAN single point with band energies, 2 runs (20 atoms, 36 k-points): 16 s (bands at 34 k-points) and 20 s (bands at 91 k-points) on 4 vCPUs.", "r²SCAN single point with band energies (20 atoms, 36 k-points, bands at 49 k-points): 5 s on 16 vCPUs (AMD EPYC).", "Together these used 12 vCPU-minutes."]}}